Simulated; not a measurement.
{"formula": "ZnGaAlTe2Se2", "space_group": "P1", "property": "electric field gradients and quadrupole couplings", "method": {"name": "r²SCAN+rVV10", "program": "dft", "known_error": "In our tests on 74 crystals, 83 quadrupole couplings of various elements lay typically 10% from the measured ones, and within 25% four times in five, though small ones can be far off."}, "notes": ["The gradients are for atoms at rest. Vzz is the tensor's principal value of largest size. A coupling is the size of eQVzz/h, for the isotope's tabulated quadrupole moment Q (Stone, IAEA, INDC(NDS)-0833, 2021). A site's number counts its element's sites in the structure's order.", "Spin–orbit coupling is left out, which can move the gradients at and beside Te. In our tests it moved some heavy elements' by next to nothing, and Bi's in Bi₂Se₃ by over half.", "The remaining notes are on the crystal's structure and ground state.", "The gap in r²SCAN+rVV10 is typically 20 to 30% too narrow, by our tests.", "With spin–orbit coupling a gap in r²SCAN+rVV10 is usually too narrow, so it needn't be nearer the real one than the gap without."], "caution": "Some of these results are doubtful; see the notes after them.", "structure": {"cell": {"a": 5.723, "b": 5.797, "c": 6.937, "alpha": 113.61, "beta": 113.95, "gamma": 90.07}, "sites": [["Zn", "1a", 0, 0, 0], ["Ga", "1a", 0.2709, 0.7668, 0.4972], ["Al", "1a", 0.4984, 0.5383, 0.9952], ["Te", "1a", 0.1018, 0.1502, 0.7266], ["Te", "1a", 0.8674, 0.3909, 0.2687], ["Se", "1a", 0.3927, 0.8989, 0.2526], ["Se", "1a", 0.6297, 0.6305, 0.741]], "relaxed_in": "r²SCAN+rVV10", "starting_structure": "a calculated one from the Open Quantum Materials Database"}, "values": {"sites": {"Zn": {"Vzz_1e21_V_per_m2": 0.5, "asymmetry": 0.29, "isotope": "67Zn", "quadrupole_coupling_size_MHz": 1.49, "highest_NQR_line_MHz": 0.438}, "Ga": {"Vzz_1e21_V_per_m2": -0.45, "asymmetry": 0.16, "isotope": "69Ga", "quadrupole_coupling_size_MHz": 1.84, "highest_NQR_line_MHz": 0.925}, "Al": {"Vzz_1e21_V_per_m2": -0.27, "asymmetry": 0.86, "Vzz_axis": "at 24° to its shortest bond (to Se)", "isotope": "27Al", "quadrupole_coupling_size_MHz": 0.944, "highest_NQR_line_MHz": 0.255}, "Te1": {"Vzz_1e21_V_per_m2": -27.4, "asymmetry": 0.63}, "Te2": {"Vzz_1e21_V_per_m2": -27.5, "asymmetry": 0.6}, "Se1": {"Vzz_1e21_V_per_m2": -17.6, "asymmetry": 0.7}, "Se2": {"Vzz_1e21_V_per_m2": -17.6, "asymmetry": 0.7}}}, "ground_state": {"method": "r²SCAN+rVV10", "program": "dft", "energy_above_hull_meV_per_atom": 45, "magnetic_order": "none"}, "notes_on_the_results": {"notes": ["By Löwdin's projections, Al's p orbital along the axis of Vzz holds 0.55 electrons, and the two across it 0.60 each on average. These counts move charge from anions to cations, so they compare only between sites with like neighbours, and to about 0.03 electron. In our tests an imbalance of under 0.2 electron followed the gradient poorly.", "Where the asymmetry is near 1, Vzz's sign and axis say little."]}, "run_times": {"this_property": ["r²SCAN+rVV10 single point with electric field gradients (7 atoms, 240 k-points): 13 s on 16 vCPUs (AMD EPYC).", "r²SCAN+rVV10 single point (7 atoms, 240 k-points): 16 s on 16 vCPUs (AMD EPYC).", "Together these used 7.7 vCPU-minutes."]}}